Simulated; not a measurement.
{"material": "amorphous Mg₀.₇P₀.₃O₁.₄₅ on 4H-SiC", "family": "amorphous insulators on GaN and silicon carbide", "design": {"channel": "4H-SiC", "host": "Mg", "guest": "P", "share": 0.3, "nitrogen": 0}, "what": "one cell of amorphous Mg₀.₇P₀.₃O₁.₄₅", "formula": "Mg33O68P14", "method": "Quenched from the melt with the learned potential PET-MAD, which also gave the vibrations, and relaxed with its cell in r²SCAN (our DFT code). The gap with vibrations is from one snapshot, so its difference from the gap at rest is noisy. A gap is at Γ. It passes over one filled level for every 20 anions, and up to as many empty ones that are spread over fewer than ten atoms. The optical permittivity is from r²SCAN in VASP.", "check_against_measurements": {"summary": "Barriers for holes were compared with 18 photoemission values from three groups, mostly of simple oxides on GaN. A change of insulator within one group's values was 0.63 eV off, against 1.03 eV for predicting no change, but among the metal oxides alone it was hardly better than predicting no change. Barriers for electrons failed the same check (1.6 eV off, no better than no change), and oxynitrides, the interface's own dipole and the other properties are unchecked.", "properties": {"barrier for holes": {"bar": "missed, with an error in a change of 0.63 eV, where 0.5 was allowed and predicting no change gives 1.03", "least_change_taken_as_resolved": "0.65 eV"}}, "failed": {"barrier for electrons": "an error in a change of 1.63 eV, against a bar of 0.50 and 1.60 for predicting no change"}}, "known_limit": "Against 12 measured cases on GaN and SiC, ten of this method's conduction edges were within about 0.8 eV, as often high as low. MgO's was about 3 eV too low, and that of an oxide of Al and Ti 1.5 eV too high. So a change in the barrier for electrons between insulators was no better than predicting none.", "caveats": ["By our own rule, a cell is partly crystallised if its cations' strongest Bragg peak is over half a perfect crystal's. Glassy ones have 0.15 to 0.4 of it, and some lie between.", "The hybrid's gaps of these glasses can miss those of real films by about 2 eV either way. Silica's is 9.9 eV against a measured 8.9 (Afanas'ev and Stesmans, 2000), and MgO's barriers on GaN are 2.3 eV for holes and 0.1 for electrons, against a measured 1.2 and 2.8 (Supardan and colleagues, 2019)."], "quench_ps": 14.4, "partly_crystallised": false, "density_g_cm3": 2.793, "optical_permittivity_zz": 2.482, "gap_ev": {"r2scan": 4.438, "hse06": 5.523, "dielectric_dependent_pbe0": 7.77, "dielectric_dependent_pbe0_with_vibrations": 7.577}, "cations": {"Mg": {"anions_around": 4.727, "median_bond_angstrom": 2.017}, "P": {"anions_around": 4.0, "median_bond_angstrom": 1.544}}, "largest_force_left_ev_angstrom": 0.025, "structure_from_learned_potential": {"lattice_angstrom": [[11.135, 0.0, 0.0], [0.0, 11.135, 0.0], [0.0, 0.0, 11.135]], "sites_fractional": [["O", 0.817, 0.0864, 0.9199], ["P", 0.2428, 0.7402, 0.1251], ["P", 0.9434, 0.395, 0.1783], ["O", 0.4987, 0.9402, 0.9773], ["P", 0.3877, 0.9825, 0.9108], ["O", 0.5726, 0.2811, 0.2455], ["O", 0.0376, 0.0362, 0.3557], ["Mg", 0.1286, 0.1647, 0.2663], ["O", 0.1781, 0.2682, 0.43], ["O", 0.4434, 0.4697, 0.0683], ["O", 0.1717, 0.7703, 0.4345], ["O", 0.1373, 0.3746, 0.6325], ["O", 0.8464, 0.6991, 0.0946], ["O", 0.9785, 0.6114, 0.6539], ["O", 0.5613, 0.51, 0.6948], ["Mg", 0.5228, 0.4564, 0.2375], ["P", 0.2796, 0.8351, 0.4929], ["O", 0.3725, 0.7686, 0.153], ["O", 0.5513, 0.7601, 0.7793], ["P", 0.3395, 0.3856, 0.0939], ["Mg", 0.5293, 0.2266, 0.8723], ["Mg", 0.7687, 0.5968, 0.2227], ["Mg", 0.3406, 0.9487, 0.234], ["P", 0.6049, 0.6624, 0.3791], ["Mg", 0.0614, 0.8587, 0.3243], ["O", 0.1809, 0.2291, 0.8282], ["Mg", 0.8916, 0.9311, 0.8504], ["Mg", 0.8104, 0.436, 0.4553], ["Mg", 0.6838, 0.3976, 0.7423], ["O", 0.1851, 0.6273, 0.1815], ["O", 0.9762, 0.3637, 0.4893], ["O", 0.9437, 0.884, 0.5177], ["O", 0.0641, 0.3509, 0.2287], ["O", 0.6068, 0.7113, 0.9895], ["O", 0.3046, 0.119, 0.2665], ["Mg", 0.8562, 0.0144, 0.3361], ["O", 0.3621, 0.8877, 0.3971], ["O", 0.162, 0.4926, 0.4472], ["O", 0.9028, 0.8554, 0.2478], ["P", 0.0689, 0.163, 0.7778], ["O", 0.6909, 0.3125, 0.4377], ["Mg", 0.2323, 0.602, 0.5776], ["O", 0.5118, 0.9796, 0.5929], ["O", 0.3701, 0.256, 0.056], ["Mg", 0.8393, 0.5575, 0.9547], ["O", 0.9465, 0.8904, 0.0282], ["O", 0.4319, 0.3588, 0.8061], ["O", 0.0462, 0.0555, 0.863], ["Mg", 0.9647, 0.4137, 0.6769], ["Mg", 0.2911, 0.3046, 0.6976], ["Mg", 0.6729, 0.0188, 0.9885], ["Mg", 0.3576, 0.0219, 0.6668], ["O", 0.372, 0.1883, 0.5959], ["O", 0.9932, 0.7961, 0.7899], ["O", 0.5144, 0.9749, 0.2257], ["Mg", 0.7949, 0.6316, 0.6488], ["O", 0.0897, 0.1258, 0.6501], ["Mg", 0.5585, 0.8269, 0.1333], ["Mg", 0.6957, 0.323, 0.0709], ["O", 0.7269, 0.6017, 0.4183], ["O", 0.8391, 0.0014, 0.6769], ["P", 0.8557, 0.8354, 0.1179], ["P", 0.6562, 0.7537, 0.8662], ["O", 0.2862, 0.0113, 0.0031], ["O", 0.6666, 0.4869, 0.1386], ["Mg", 0.5803, 0.5354, 0.9858], ["Mg", 0.5503, 0.1525, 0.5984], ["O", 0.3439, 0.7459, 0.5763], ["O", 0.0079, 0.5827, 0.8708], ["O", 0.6439, 0.224, 0.7304], ["O", 0.7428, 0.1422, 0.2943], ["O", 0.3308, 0.3936, 0.2332], ["P", 0.1127, 0.3697, 0.4959], ["O", 0.0868, 0.129, 0.0926], ["Mg", 0.4823, 0.1419, 0.1598], ["O", 0.3365, 0.8963, 0.8158], ["Mg", 0.1093, 0.963, 0.0305], ["O", 0.6339, 0.7139, 0.2529], ["O", 0.753, 0.8008, 0.6169], ["P", 0.0375, 0.6714, 0.764], ["O", 0.4124, 0.0968, 0.8361], ["O", 0.9661, 0.4861, 0.0758], ["O", 0.1709, 0.854, 0.1719], ["P", 0.8193, 0.9127, 0.5706], ["O", 0.218, 0.7213, 0.9893], ["Mg", 0.7968, 0.1517, 0.7628], ["O", 0.5072, 0.5671, 0.3705], ["O", 0.8034, 0.4561, 0.635], ["Mg", 0.3208, 0.7232, 0.8296], ["O", 0.5462, 0.146, 0.4171], ["Mg", 0.0697, 0.0096, 0.5287], ["O", 0.34, 0.4844, 0.654], ["O", 0.4127, 0.5767, 0.8512], ["O", 0.8749, 0.4606, 0.2785], ["O", 0.9575, 0.2505, 0.783], ["O", 0.7506, 0.6572, 0.8268], ["Mg", 0.5597, 0.8184, 0.6212], ["Mg", 0.3456, 0.1879, 0.4223], ["Mg", 0.5453, 0.9533, 0.4076], ["Mg", 0.1856, 0.4785, 0.2755], ["O", 0.2299, 0.9425, 0.5675], ["Mg", 0.1181, 0.5581, 0.0095], ["O", 0.1746, 0.666, 0.741], ["O", 0.7107, 0.4246, 0.9156], ["P", 0.6456, 0.2202, 0.3492], ["O", 0.721, 0.874, 0.8757], ["O", 0.7355, 0.902, 0.1127], ["O", 0.5716, 0.7694, 0.4568], ["P", 0.4392, 0.4877, 0.7498], ["Mg", 0.2223, 0.1854, 0.9961], ["O", 0.2212, 0.4171, 0.0324], ["O", 0.7446, 0.9717, 0.4696], ["Mg", 0.9362, 0.1641, 0.0123], ["O", 0.6007, 0.178, 0.0236], ["O", 0.8703, 0.2912, 0.1212]]}, "structure_after_r2scan": {"lattice_angstrom": [[11.18, 0.1, -0.161], [0.1, 10.984, 0.013], [-0.161, 0.013, 11.252]], "sites_fractional": [["O", 0.8159, 0.0905, 0.9188], ["P", 0.2457, 0.7387, 0.1252], ["P", 0.9451, 0.3943, 0.1777], ["O", 0.5001, 0.9423, 0.9784], ["P", 0.3878, 0.9858, 0.9102], ["O", 0.5723, 0.2789, 0.2449], ["O", 0.0358, 0.0335, 0.3576], ["Mg", 0.1262, 0.1608, 0.2696], ["O", 0.1748, 0.2663, 0.4327], ["O", 0.4405, 0.4689, 0.0678], ["O", 0.1738, 0.7634, 0.4385], ["O", 0.1354, 0.3718, 0.6328], ["O", 0.8484, 0.6993, 0.091], ["O", 0.9772, 0.6111, 0.655], ["O", 0.5535, 0.5107, 0.6924], ["Mg", 0.5255, 0.4563, 0.2355], ["P", 0.2834, 0.8339, 0.4888], ["O", 0.3764, 0.7626, 0.1482], ["O", 0.554, 0.763, 0.7757], ["P", 0.34, 0.3845, 0.0976], ["Mg", 0.5331, 0.2285, 0.8687], ["Mg", 0.7688, 0.5988, 0.2173], ["Mg", 0.3423, 0.9511, 0.2334], ["P", 0.6095, 0.6641, 0.3751], ["Mg", 0.0693, 0.8583, 0.3188], ["O", 0.1776, 0.2309, 0.835], ["Mg", 0.8898, 0.9324, 0.8503], ["Mg", 0.8114, 0.4387, 0.4533], ["Mg", 0.6819, 0.4014, 0.7398], ["O", 0.1877, 0.6262, 0.1815], ["O", 0.9749, 0.3661, 0.4879], ["O", 0.9395, 0.8892, 0.5217], ["O", 0.0673, 0.3505, 0.2288], ["O", 0.6115, 0.7115, 0.9851], ["O", 0.299, 0.117, 0.2739], ["Mg", 0.8556, 0.0062, 0.3432], ["O", 0.361, 0.8779, 0.3904], ["O", 0.1594, 0.4933, 0.4494], ["O", 0.907, 0.8502, 0.2478], ["P", 0.0702, 0.1602, 0.7812], ["O", 0.6956, 0.3148, 0.4329], ["Mg", 0.2252, 0.6099, 0.5765], ["O", 0.5041, 0.977, 0.589], ["O", 0.3707, 0.2523, 0.064], ["Mg", 0.8384, 0.5552, 0.9513], ["O", 0.9476, 0.8944, 0.0318], ["O", 0.4294, 0.3611, 0.808], ["O", 0.0444, 0.0544, 0.8673], ["Mg", 0.9643, 0.4116, 0.6745], ["Mg", 0.2886, 0.3037, 0.7027], ["Mg", 0.6748, 0.0188, 0.983], ["Mg", 0.3539, 0.0249, 0.6654], ["O", 0.3718, 0.1926, 0.5969], ["O", 0.9903, 0.7971, 0.7921], ["O", 0.5144, 0.975, 0.2269], ["Mg", 0.7958, 0.6329, 0.6494], ["O", 0.1017, 0.1152, 0.6597], ["Mg", 0.5606, 0.8301, 0.1291], ["Mg", 0.6984, 0.3226, 0.069], ["O", 0.7325, 0.6033, 0.4143], ["O", 0.8345, 0.0046, 0.6789], ["P", 0.8585, 0.8364, 0.1174], ["P", 0.6584, 0.7541, 0.8632], ["O", 0.2882, 0.0145, 0.0006], ["O", 0.6652, 0.4864, 0.137], ["Mg", 0.575, 0.5359, 0.9847], ["Mg", 0.5481, 0.1497, 0.5994], ["O", 0.3507, 0.747, 0.5768], ["O", 0.0113, 0.5806, 0.8696], ["O", 0.6418, 0.2256, 0.7289], ["O", 0.7412, 0.1366, 0.297], ["O", 0.3344, 0.397, 0.2349], ["P", 0.1109, 0.3697, 0.4971], ["O", 0.0886, 0.1247, 0.0967], ["Mg", 0.4918, 0.1404, 0.1541], ["O", 0.3361, 0.8973, 0.8166], ["Mg", 0.1142, 0.961, 0.0262], ["O", 0.6354, 0.7171, 0.2506], ["O", 0.7542, 0.801, 0.6183], ["P", 0.0365, 0.6715, 0.7649], ["O", 0.4133, 0.0995, 0.8347], ["O", 0.9645, 0.4815, 0.0718], ["O", 0.1773, 0.8559, 0.1726], ["P", 0.8155, 0.9142, 0.5741], ["O", 0.2124, 0.7234, 0.9909], ["Mg", 0.7977, 0.1564, 0.7626], ["O", 0.5134, 0.5683, 0.3662], ["O", 0.8012, 0.4557, 0.6344], ["Mg", 0.3119, 0.7242, 0.8379], ["O", 0.5488, 0.1493, 0.4199], ["Mg", 0.069, 0.0101, 0.5296], ["O", 0.3318, 0.4896, 0.6581], ["O", 0.4152, 0.5812, 0.8519], ["O", 0.8795, 0.4645, 0.2744], ["O", 0.9576, 0.2481, 0.7714], ["O", 0.7525, 0.6559, 0.8243], ["Mg", 0.5341, 0.8068, 0.6152], ["Mg", 0.3449, 0.1891, 0.4239], ["Mg", 0.5504, 0.9547, 0.4085], ["Mg", 0.1879, 0.4774, 0.2806], ["O", 0.2337, 0.945, 0.5573], ["Mg", 0.1145, 0.5564, 0.0134], ["O", 0.1721, 0.6704, 0.7404], ["O", 0.7072, 0.4243, 0.9143], ["P", 0.6466, 0.2193, 0.3499], ["O", 0.7229, 0.8748, 0.8761], ["O", 0.7384, 0.906, 0.1126], ["O", 0.576, 0.7704, 0.4539], ["P", 0.4352, 0.4906, 0.7502], ["Mg", 0.2175, 0.1921, 0.0048], ["O", 0.2196, 0.4124, 0.0343], ["O", 0.7392, 0.9736, 0.472], ["Mg", 0.9332, 0.1523, 0.0245], ["O", 0.603, 0.1789, 0.0212], ["O", 0.8717, 0.2875, 0.1257]]}, "run_times": ["r²SCAN and HSE06 on the channel's crystal in our DFT code (8 atoms): 8 s on 16 vCPUs (Intel Xeon).", "melt, quench and vibrations of the glass with PET-MAD, 6 runs (115 atoms): 2,301 to 2,423 s each on 4 vCPUs (AMD EPYC).", "r²SCAN relaxation of the glass in our DFT code, 6 runs (115 atoms): 158 to 1,501 s each on 16 vCPUs (Intel Xeon).", "levels of the glass in our DFT code, once with HSE06 and twice with dielectric-dependent PBE0, 6 runs (115 atoms): 297 to 558 s each on 16 vCPUs (Intel Xeon).", "melt and quench of the insulator on the channel with PET-MAD, 10 runs (293 atoms): 1,049 to 2,236 s each on 16 vCPUs (AMD EPYC).", "r²SCAN relaxation of the stack in our DFT code, 10 runs (389 atoms): 240 to 535 s each on 16 vCPUs (Intel Xeon)."]}